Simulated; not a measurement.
{"formula": "Ag3Mn3VSe8", "space_group": "R-3m", "property": "relaxed structure and formation energy", "method": {"name": "r²SCAN", "program": "dft", "known_error": "On magnetic metals in our tests, it missed measured formation enthalpies by 0.08 eV per atom and volumes by 2% on average. Its competing phases and elements may have used any of our builds. Put on one zero, their energies agreed within 0.13 meV per atom in nine of ten, but about one magnetic run in fifty ended in another state."}, "notes": ["A learned potential took the relaxation's first steps, and DFT finished it. No distortion of lower symmetry was looked for, except any that an order of spins or orbitals brings, so the crystal may be unstable against one.", "The hull is built from a list of measured and predicted phases of these elements, in the same method. Most of those were relaxed by a learned potential and then loosely by DFT, which in a few left the potential's cell as it was.", "In our tests the cohesive energies of 22 transition metals missed by 0.4 eV per atom on average, and a compound carries its elements' errors in proportion.", "The states at the Fermi level are averaged over about 0.1 eV.", "A label such as Se1 counts that element's sites, in the structure's order.", "Our list of phases has no other structure of this formula, so none was compared.", "Without a U, r²SCAN can turn an insulating sulfide or selenide with moments into a metal, as r²SCAN did GaV₄S₈ in our tests, though most such metals had no gap in HSE06 either.", "r²SCAN can give a metal moments that are too large, or that the real one lacks, and can choose the wrong order."], "structure": {"cell": {"a": 7.417, "c": 19.743}, "sites": [["Ag", "9d", 0.5, 0, 0.5], ["Mn", "9e", 0.5, 0, 0], ["V", "3a", 0, 0, 0], ["Se", "6c", 0, 0, 0.2586], ["Se", "18h", 0.1648, 0.8352, 0.0728]], "relaxed_in": "r²SCAN", "before_relaxation": {"source": "a calculated one from the Alexandria database", "space_group": "R-3m", "cell": {"a": 7.384, "c": 20.133}, "sites": [["Ag", "9d", 0.5, 0, 0.5], ["Mn", "9e", 0.5, 0, 0], ["V", "3a", 0, 0, 0], ["Se", "6c", 0, 0, 0.2605], ["Se", "18h", 0.1651, 0.8349, 0.0714]]}}, "values": {"formation_energy_eV_per_atom": -0.582, "energy_above_hull_meV_per_atom": 21, "cohesive_energy_eV_per_atom": 3.46, "band_gap_eV": 0.0, "states_at_fermi_level_per_eV_per_atom": 0.37, "unenhanced_sommerfeld_coefficient_mJ_per_K2_per_mol_of_atoms": 0.86, "density_g_per_cm3": 6.2, "volume_Å3_per_atom": 20.9, "magnetic_order": "ferromagnetic", "kind_of_order_is_decided_in_this_method": true, "net_moment_μB_per_formula_unit": 13.0, "dimensions_of_bonding": 3, "is_polar": false, "nearest_neighbours_Å": {"V–Se": 2.56, "Mn–Se": 2.59, "Ag–Se": 2.81}, "neighbours": {"Ag": "6 Se (2 at 2.81 and 4 at 2.82 Å) [AgSe₆ octahedron, angles 81 to 99°]", "Mn": "6 Se (4 at 2.59 and 2 at 2.60 Å) [MnSe₆ octahedron]", "V": "6 Se at 2.56 Å [VSe₆ octahedron]", "Se1": "3 Mn at 2.60 Å and 3 Ag at 2.81 Å", "Se2": "1 V at 2.56 Å, 2 Mn at 2.59 Å and 2 Ag at 2.82 Å"}, "shortest_distances_of_other_pairs_Å": {"Ag–Ag": 3.71, "Mn–Mn": 3.71, "Mn–V": 3.71, "Ag–Mn": 3.93, "Ag–V": 3.93}, "lowest_mixture_of_other_formulas": [{"formula": "MnSe2", "space_group": "P-3m1", "share_of_atoms": 0.38, "formation_energy_eV_per_atom": -0.675, "structure_is_by_analogy": true}, {"formula": "Ag2Se", "space_group": "P2_12_12_1", "share_of_atoms": 0.3, "formation_energy_eV_per_atom": -0.132, "structure_is_from": "the Materials Project"}, {"formula": "V5Se8", "space_group": "C2/m", "share_of_atoms": 0.173, "formation_energy_eV_per_atom": -0.98, "structure_is_from": "the Materials Project"}, {"formula": "MnSe", "space_group": "F-43m", "share_of_atoms": 0.147, "formation_energy_eV_per_atom": -0.94, "structure_is_from": "the Materials Project"}], "energy_above_that_mixture_meV_per_atom": 21}, "notes_on_the_results": {"notes": ["Through its 6 Se, Ag shares edges with 4 Ag, 4 Mn and 2 V, and corners with 6 Mn. Through its 6 Se, Mn shares edges with 4 Ag, 4 Mn and 2 V, and corners with 6 Ag. Through its 6 Se, V shares edges with 6 Ag and 6 Mn.", "The formation energy is relative to fcc Ag, antiferromagnetic δ-Mn (lower in r²SCAN than its usual form), bcc V and trigonal Se.", "The MnSe₂ in the mixture lies 46 meV per atom below a measured form, which is in space group Pa-3 (COD 1010097).", "The MnSe in the mixture lies 40 meV per atom below its usual form, which is in space group Fm-3m (COD 1541251).", "The search for the ground state has two passes, and its times and messages cover both. That descent is used where it ends clearly lower. The competing phases had no such descent, so a magnetic one may have a lower state too, which would raise the crystal against it.", "The filling of the orbitals can lower the symmetry, and so split sites and k-points that would be equivalent. The space group, polarity and names of k-points here are those of the structure with any slight distortion averaged out. To within 0.01 Å, the relaxed atoms themselves have the space group C2/m."]}, "run_times": {"relaxation_and_ground_state": ["The learned potential PET-OMat, first guess at the structure, which DFT may not use (15 atoms): 14 s on 4 vCPUs (AMD EPYC).", "r²SCAN single point, 3 runs (15 atoms, spin-polarised): from 45 s (50 k-points) to 65 s (5×5×5 k-mesh, light settings) on 4 vCPUs (AMD EPYC), summing to 2.8 min.", "r²SCAN single point, 5 runs (spin-polarised): from 26 s (15 atoms, 196 k-points, light settings) to 66 s (15 atoms, 7×7×7 k-mesh) on 16 vCPUs (AMD EPYC), summing to 3.5 min.", "r²SCAN relaxation (15 atoms, 5×5×5 k-mesh, spin-polarised, 6 steps): 1.8 min on 16 vCPUs (AMD EPYC).", "r²SCAN relaxation (15 atoms, 5×5×5 k-mesh, spin-polarised, 6 steps): 7.8 min on 4 vCPUs (Intel Xeon).", "r²SCAN single point, 8 runs (spin-polarised): from 23 s (15 atoms, 5×5×5 k-mesh, light settings) to 2.0 min (60 atoms, 100 k-points) on 16 vCPUs (AMD EPYC), summing to 8.9 min.", "r²SCAN single point (15 atoms, 5×5×5 k-mesh, spin-polarised, light settings): 26 s on 4 vCPUs (AMD EPYC).", "r²SCAN relaxation (60 atoms, 49 k-points, spin-polarised, 8 steps): 3.5 min on 16 vCPUs (AMD EPYC).", "r²SCAN search for the lowest filling of the orbitals (15 atoms, 50 k-points, spin-polarised): 4.1 min on 4 vCPUs (Intel Xeon).", "r²SCAN relaxation, 2 runs (15 atoms, 5×5×5 k-mesh, spin-polarised, 5 steps): 5.9 to 7.4 min each on 4 vCPUs (Intel Xeon).", "r²SCAN relaxation, 6 runs (spin-polarised): from 1.7 min (15 atoms, 384 k-points, 3 steps) to 17 min (60 atoms, 96 k-points, 6 steps) on 16 vCPUs (Intel Xeon), summing to 47 min.", "r²SCAN single point, 11 runs (spin-polarised, light settings): from 74 s (15 atoms, 120 k-points) to 8.4 min (60 atoms, 30 k-points) on 4 vCPUs (Intel Xeon), summing to 50 min.", "r²SCAN single point, 2 runs (30 atoms, 64 k-points, spin-polarised, light settings): 2.5 to 4.7 min each on 16 vCPUs (Intel Xeon).", "r²SCAN single point with band energies (15 atoms, 384 k-points, bands at 220 k-points, spin-polarised): 3.4 min on 16 vCPUs (Intel Xeon).", "r²SCAN single point with band energies (15 atoms, 384 k-points, bands at 21 k-points, spin-polarised): 5.5 min on 4 vCPUs (Intel Xeon).", "Together these used 26 vCPU-hours."]}}